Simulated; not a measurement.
{"formula": "YVO4", "space_group": "I4_1/amd", "property": "relaxed structure and ground state", "method": {"name": "optB86b-vdW", "program": "VASP 6.6.1", "in_general": "The crystal is relaxed with density functional theory in VASP, a plane-wave PAW code, using optB86b-vdW, a nonlocal van der Waals functional, with spin. DFT starts from a learned potential's guess (PET-MAD or PET-OMat) where that lies near the starting structure, and from the starting structure too where the guess goes far. A few collinear magnetic orders are tried wherever a moment survives, and the relaxation keeps the starting symmetry unless such an order lowers it. All this is at 0 K, for perfectly ordered crystals, without zero-point energy, spin–orbit coupling or a Hubbard U. VASP gives the energies, forces and stresses, and our own optimiser moves the atoms and the cell, with the stress corrected for the finite cutoff."}, "values": {"volume_Å3_per_atom": 13.34, "density_g_per_cm3": 4.23, "formation_energy_eV_per_atom": -3.215, "band_gap_eV": 2.9, "least_direct_gap_eV": 2.9, "magnetic_order": "none"}, "structure": {"origin_choice": 2, "cell": {"a": 7.135, "c": 6.288}, "sites": [["Y", "4a", 0, 0.75, 0.125], ["V", "4b", 0, 0.25, 0.375], ["O", "16h", 0, 0.0651, 0.2008]], "relaxed_in": "optB86b-vdW", "starting_structure": "a measured one from the Crystallography Open Database", "before_relaxation": {"space_group": "I4_1/amd", "origin_choice": 2, "cell": {"a": 7.118, "c": 6.289}, "sites": [["Y", "4a", 0, 0.75, 0.125], ["V", "4b", 0, 0.25, 0.375], ["O", "16h", 0, 0.0658, 0.2008]]}}, "measured": ["Measured at an unlisted temperature: a = 7.118 Å and c = 6.289 Å (Chakoumakos et al., Journal of Solid State Chemistry, 1994; COD 9009764). The relaxed volume is 0.5% larger. In the measured cell, the relaxed fractional coordinates put every atom within 0.01 Å of its measured place."], "notes_on_the_results": {"notes": ["Relaxed YVO₄: space group I4_1/amd, 12 atoms in the primitive cell, 13.34 Å³ per atom, 4.23 g/cm³", "Neighbours: Y has 8 O (4 at 2.30 and 4 at 2.44 Å) [distorted YO₈ triangular dodecahedron]. V has 4 O at 1.71 Å [VO₄ tetrahedron, angles 101 to 114°]. O has 1 V at 1.71 Å and 2 Y at 2.30 and 2.44 Å. The shortest Y–V distance is 3.14 Å, Y–Y 3.90 Å and V–V 3.90 Å.", "Formation energy: −3.215 eV per atom, from hcp Y (space group P6_3/mmc), bcc V (space group Im-3m) and O₂ molecules.", "Magnetism: no moments survive from a start with parallel spins.", "Band gap (optB86b-vdW): 2.90 eV, direct, at Γ."]}, "run_times": {"this_calculation": ["VASP, optB86b-vdW single point, 2 runs (12 atoms): 1.7 min (3×3×3 k-mesh, spin-polarised, light settings) and 1.8 min (5×5×5 k-mesh) on 16 vCPUs (AMD EPYC).", "The learned potential PET-OMat, finite-difference Hessian to precondition DFT's relaxation (12 atoms): 14 s on 4 vCPUs (Intel Xeon).", "VASP, optB86b-vdW relaxation (12 atoms, 3×3×3 k-mesh, 3 steps): 1.9 min on 16 vCPUs (Intel Xeon).", "VASP, optB86b-vdW single point with band energies (12 atoms, 4×4×4 k-mesh, bands at 79 k-points): 2.1 min on 16 vCPUs (AMD EPYC).", "Together these used 2.0 vCPU-hours."]}}